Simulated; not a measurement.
{"formula": "MnPS3", "space_group": "C2/m", "property": "relaxed structure and ground state", "method": {"name": "r²SCAN", "program": "VASP 6.6.1", "in_general": "The crystal is relaxed with density functional theory in VASP, a plane-wave PAW code, using r²SCAN, a meta-GGA functional, with spin. DFT starts from a learned potential's guess (PET-MAD or PET-OMat) where that lies near the starting structure, and from the starting structure too where the guess goes far. A few collinear magnetic orders are tried wherever a moment survives, and the relaxation keeps the starting symmetry unless such an order lowers it. All this is at 0 K, for perfectly ordered crystals, without zero-point energy, spin–orbit coupling, a Hubbard U or long-range dispersion forces. VASP gives the energies, forces and stresses, and our own optimiser moves the atoms and the cell, with the stress corrected for the finite cutoff."}, "values": {"volume_Å3_per_atom": 21.47, "density_g_per_cm3": 2.82, "formation_energy_eV_per_atom": -0.67, "cohesive_energy_eV_per_atom": 3.75, "band_gap_eV": 2.01, "least_direct_gap_eV": 2.06, "magnetic_order": "antiferromagnetic", "net_spin_moment_μB_per_formula_unit": 0.0, "largest_atomic_spin_moment_μB": 4.36}, "structure": {"cell": {"a": 6.063, "b": 10.504, "c": 7.03, "beta": 106.47}, "sites": [["Mn", "4g", 0, 0.167, 0], ["P", "4i", 0.4461, 0, 0.837], ["S", "4i", 0.2551, 0, 0.2393], ["S", "8j", 0.2407, 0.3382, 0.2398]], "relaxed_in": "r²SCAN", "starting_structure": "a calculated one from the Materials Project", "before_relaxation": {"space_group": "C2/m", "cell": {"a": 6.076, "b": 10.515, "c": 7.053, "beta": 106.48}, "sites": [["Mn", "4g", 0, 0.1668, 0], ["P", "4i", 0.4462, 0, 0.8378], ["S", "4i", 0.2564, 0, 0.2391], ["S", "8j", 0.2405, 0.3387, 0.2391]]}}, "notes_on_the_results": {"notes": ["Relaxed MnPS₃: space group C2/m, 10 atoms in the primitive cell, 21.47 Å³ per atom, 2.82 g/cm³", "Neighbours: Mn has 6 S at 2.61 Å [MnS₆ octahedron, angles 86 to 96°]. P has 3 S at 2.03 Å and 1 P at 2.20 Å. S1 has 1 P at 2.03 Å and 2 Mn at 2.61 Å. S2 has 1 P at 2.03 Å and 2 Mn at 2.61 Å. The shortest Mn–Mn distance is 3.50 Å.", "The strongest bonds, judged by their lengths, form layers, and the shortest contact between those is S–S at 4.01 Å.", "Formation energy: −0.670 eV per atom, from antiferromagnetic δ-Mn (space group Im-3m, lower in r²SCAN than its usual form), black P (space group Cmce; measured enthalpies usually start from red P or else from white P, which lies higher) and orthorhombic S₈ (space group Fddd).", "Magnetism: antiferromagnetic, with no net moment. Spins are opposed in all of the Mn–Mn pairs at 3.50 Å. The spins form alternating (010) layers, 1.7 to 3.5 Å apart. The moments within atomic spheres, whose radii are about 0.4 of each atom's shortest bond and so grow with it, are Mn ±4.36 μB.", "This is the lowest state found from 12 collinear starts. On the structure relaxed from parallel spins, rougher runs with fewer k-points give the states these energies in meV per Mn, by the share of Mn–Mn pairs that are opposed: this order (all at 3.51 Å and 5/7 at 7.03 Å), −53; 1/3 at 3.51 Å and 4/7 at 7.03 Å, −34; 1/3 at 3.51 Å and 6/7 at 7.03 Å, −34; 1/3 at 3.51 Å and 3/7 at 7.03 Å, −33; parallel, 0. With each relaxed and with the full k-points, this state lies 54 meV per Mn below parallel spins. The list leaves out further states, from −32 up.", "Band gap (r²SCAN): 2.01 eV, indirect, from a point near k = (0.41, 1, −0.32) to a point near k = (0.66, 0, −0.37). The least direct gap is 2.06 eV, at a point near k = (0.35, 1, −0.33). Here k is in the reciprocal axes of the conventional cell."]}, "run_times": {"this_calculation": ["VASP, r²SCAN single point, 16 runs (spin-polarised, light settings): from 2.5 min (10 atoms, 24 k-points) to 10 min (20 atoms, 12 k-points) on 4 vCPUs, summing to 96 min.", "The learned potential PET-OMat, finite-difference Hessian to precondition DFT's relaxation, 4 runs (10 atoms): 10 to 12 s each on 4 vCPUs (AMD EPYC), summing to 44 s.", "VASP, r²SCAN relaxation, 4 runs (10 atoms, spin-polarised): from 4.2 min (3×3×3 k-mesh, 4 steps) to 26 min (48 k-points, 10 steps) on 16 vCPUs, summing to 49 min.", "VASP, r²SCAN single point with band energies (10 atoms, 100 k-points, bands at 154 k-points, spin-polarised): 9.8 min on 16 vCPUs (Intel Xeon).", "Together these used 22 vCPU-hours."]}}